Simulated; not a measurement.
{"formula": "La12ZnSi5", "space_group": "Immm", "property": "plasma frequency and Fermi velocity", "method": {"name": "r²SCAN", "program": "The DFT code and BoltzTraP2 26.3.1", "known_error": "In our tests on 28 metals, its plasma frequencies missed the measured ones by 13% in the median and were mostly too high, most of all in the magnets Fe and FeSn, at 1.7 and 2.6 times the measured."}, "notes": ["BoltzTraP2 interpolated the bands from 439 irreducible k-points. The sums over the Fermi surface are at 300 K, without spin–orbit coupling. The plasma frequency is Drude's, unscreened. All electrons are taken to have one mean free path λ, which isn't calculated. Correlations that make electrons heavier are left out."], "values": {"plasma_frequency_eV": 1.69, "rms_fermi_velocity_1e5_m_per_s": 1.84, "resistivity_times_mean_free_path_1e-16_ohm_m2": 35.3, "lowest_plasma_frequency_eV": 1.42, "highest_plasma_frequency_eV": 1.82, "resistivity_times_mean_free_path_along_best_axis_1e-16_ohm_m2": 30.2, "resistivity_times_mean_free_path_along_worst_axis_1e-16_ohm_m2": 48.6}, "structure": {"cell": {"a": 9.976, "b": 10.344, "c": 10.513}, "sites": [["La", "8l", 0, 0.1992, 0.2548], ["La", "8m", 0.2879, 0, 0.1758], ["La", "8n", 0.2383, 0.3256, 0], ["Zn", "2a", 0, 0, 0], ["Si", "2c", 0.5, 0.5, 0], ["Si", "4h", 0, 0.3793, 0.5], ["Si", "4j", 0.5, 0, 0.3872]], "relaxed_in": "r²SCAN", "starting_structure": "a calculated one from the Alexandria database"}, "ground_state": {"method": "r²SCAN", "program": "dft", "energy_above_hull_meV_per_atom": 50, "magnetic_order": "none"}, "notes_on_the_results": {"notes": ["The plasma frequency is 1.82 eV along b, 1.79 along c and 1.42 along a, with a root mean square of 1.69. On their own k-mesh, these sums have 0.97 states per eV and atom at the Fermi level.", "The resistivity times λ is 30.2 × 10⁻¹⁶ Ω m² along b, 32.0 along c and 48.6 along a, with a harmonic mean of 35.3."]}, "run_times": {"this_property": ["r²SCAN single point with band energies, 7 runs (18 atoms, 96 k-points): from 23 s (bands at 38 k-points) to 87 s (bands at 439 k-points) on 16 vCPUs (AMD EPYC), summing to 6.7 min.", "BoltzTraP2, band interpolation and Boltzmann transport, 4 runs (18 atoms): from 3 s (14 bands, 89 irreducible k-points) to 6 s (14 bands, 439 irreducible k-points) on 4 vCPUs (AMD EPYC), summing to 17 s.", "Together these used 1.8 vCPU-hours."]}}